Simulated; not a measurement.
{"formula": "KEuGeS4", "space_group": "P2_1", "property": "relaxed structure and ground state", "method": {"name": "r²SCAN+D3", "program": "dft", "in_general": "The crystal is relaxed with density functional theory in a plane-wave PAW code, using r²SCAN+D3, with spin. That is r²SCAN, a meta-GGA functional, with the D3(BJ) correction for dispersion forces. DFT starts from a learned potential's guess (PET-MAD or PET-OMat) where that lies near the starting structure, and from the starting structure too where the guess goes far. A few collinear magnetic orders are tried wherever a moment survives, and the relaxation keeps the starting symmetry unless such an order lowers it. All this is at 0 K, for perfectly ordered crystals, without zero-point energy, spin–orbit coupling or a Hubbard U. D3 adds an attraction between pairs of atoms, whose strength goes by their elements and their numbers of neighbours. It is used with Becke–Johnson damping and without its three-body term. D4 has one, but its pair terms differ too, since they depend on charges and have other fitted numbers. In the binding between layers, chains or molecules, that difference outweighed the triples in about half of 38 crystals that we compared. For some elements the pairs' strength can change abruptly with the number of neighbours, which put steps of up to 75 meV per atom in the energies of their measured crystals as we scaled the cells. Such steps turned up with Cr, Mn, Fe, Co, Ni, Ge, Mo, Tc, Ru, Pd, In, Sn, W, Re, Tl and Pb, though seldom with some of them.", "caveats": ["r²SCAN can make the volume of a compound of divalent Eu 5% too small. It also binds trivalent Eu too weakly, by about 0.6 eV for each Eu atom beyond its usual error, in our test against measurement.", "The ground state's runs didn't search the filling of the open d or f shell, so a state of lower energy, perhaps with a gap, may have been missed."]}, "notes": ["r²SCAN can make the volume of a compound of divalent Eu 5% too small. It also binds trivalent Eu too weakly, by about 0.6 eV for each Eu atom beyond its usual error, in our test against measurement.", "The dispersion term of r²SCAN+D3 can change abruptly with an atom's number of neighbours. As we scaled measured crystals' cells, this put steps of up to 5 meV per atom in the energies of some with Ge. We didn't check this crystal or its elements' references for such a step. One could make its cell and energy wrong."], "caution": "Some of these results are doubtful; see the notes after them.", "values": {"volume_Å3_per_atom": 25.55, "density_g_per_cm3": 3.64, "formation_energy_eV_per_atom": -1.322, "band_gap_eV": 0.0, "magnetic_order": "ferromagnetic", "net_spin_moment_μB_per_formula_unit": 6.0, "largest_atomic_spin_moment_μB": 6.35}, "structure": {"cell": {"a": 6.619, "b": 6.668, "c": 8.509, "beta": 107.71}, "sites": [["K", "2a", 0.2351, 0, 0.4363], ["Eu", "2a", 0.2658, 0.9747, 0.9425], ["Ge", "2a", 0.2807, 0.5194, 0.1834], ["S", "2a", 0.0741, 0.5738, 0.9287], ["S", "2a", 0.0841, 0.525, 0.3479], ["S", "2a", 0.474, 0.257, 0.7701], ["S", "2a", 0.4781, 0.2467, 0.212]], "relaxed_in": "r²SCAN+D3", "starting_structure": "a measured one from the Crystallography Open Database", "before_relaxation": {"space_group": "P2_1", "cell": {"a": 6.51, "b": 6.649, "c": 8.603, "beta": 107.8}, "sites": [["K", "2a", 0.2329, 0, 0.4361], ["Eu", "2a", 0.2698, 0.9822, 0.9475], ["Ge", "2a", 0.2792, 0.5165, 0.1792], ["S", "2a", 0.0729, 0.5746, 0.927], ["S", "2a", 0.0792, 0.5187, 0.3411], ["S", "2a", 0.4741, 0.2554, 0.7753], ["S", "2a", 0.4843, 0.2459, 0.2084]]}}, "measured": ["Measured at 167 K: a = 6.510 Å, b = 6.649 Å, c = 8.603 Å and β = 107.80° (Evenson and Dorhout, Inorganic Chemistry, 2001; COD 4319635). The relaxed volume is 0.9% larger. In the measured cell, the relaxed fractional coordinates put every atom within 0.07 Å of its measured place."], "notes_on_the_results": {"notes": ["Relaxed KEuGeS₄: space group P2_1, 14 atoms in the primitive cell, 25.55 Å³ per atom, 3.64 g/cm³", "Neighbours: K has 8 S at 3.19 to 3.66 Å [1 more S at 4.32 Å]. Eu has 7 S at 2.85 to 2.97 Å. Ge has 4 S (1 at 2.18, 2 at 2.21 and 1 at 2.22 Å) [GeS₄ tetrahedron, angles 101 to 115°]. S1 has 1 Ge at 2.21 Å, 2 Eu at 2.86 and 2.95 Å and 1 K at 3.19 Å. S2 has 1 Ge at 2.18 Å, 1 Eu at 2.85 Å and 3 K (1 at 3.20, 1 at 3.34 and 1 at 3.66 Å). S3 and S4 have 1 Ge at 2.21 to 2.22 Å, 2 Eu at 2.88 to 2.97 Å and 2 K at 3.28 to 3.46 Å. The shortest Eu–Ge distance is 3.46 Å and K–Ge 3.80 Å.", "Formation energy: −1.322 eV per atom, from bcc K (space group Im-3m), distorted bcc Eu (space group Cmme, antiferromagnetic in r²SCAN+D3), Ge (space group Fd-3m) and orthorhombic S₈ (space group Fddd).", "A moment of about 6 μB marks Eu as trivalent, or nearly so. The real trivalent ion has no moment in its ground state, since its orbital moment, which is left out here, cancels its spin. r²SCAN+D3 also puts its one empty majority-spin 4f level at or just above the Fermi level, which closes any real gap or makes it far too narrow.", "Magnetism: undecided, since the lowest states are too close to rank with confidence. One has opposed spins and no net moment, and the results here are for another, which is ferromagnetic, with a net moment of 6.00 μB per formula unit (μ₀M = 0.391 T). The moments within atomic spheres, whose radii are about 0.4 of each atom's shortest bond and so grow with it, are Eu 6.35, S1 −0.08, S2 −0.06, S3 −0.08, S4 −0.08 μB.", "This is the lowest state found from ten collinear starts. On the structure relaxed from parallel spins, rougher runs with fewer k-points give the states these energies in meV per Eu, by the share of Eu–Eu pairs that are opposed: parallel, 0; none at 4.45 Å, none at 5.15 Å, none at 6.62 Å and all at 8.01 Å, +1.1; half at 4.45 Å, half at 5.15 Å, none at 6.62 Å and half at 8.01 Å, +4.1; none at 4.45 Å, all at 5.15 Å, all at 6.62 Å and none at 8.01 Å, +5.3; all at 4.45 Å, none at 5.15 Å, all at 6.62 Å and none at 8.01 Å, +8.3. With the full k-points, and relaxed only where that promised a gain, the best other state lies 1.1 meV per Eu higher. The list leaves out further states, from +5.6 up.", "Band gap (r²SCAN+D3): none, as the valence and conduction bands overlap, by at least 0.06 eV. The density of states at the Fermi level, averaged over about 0.1 eV, is 0.33 per eV per atom. Its spin polarisation is 96%, in favour of the majority spin. It is a half-metal: the minority spin has a gap of 3.15 eV, with the Fermi level 0.07 eV above the gap's lower edge. But r²SCAN puts europium's filled 4f states too high, which often closes a gap, and makes what is said of the two spins unreliable. The electrons here nearly fill whole bands, so the real crystal may well be a semiconductor."], "on_the_method": {"caveats": ["A moment of about 6 μB marks Eu as trivalent, or nearly so. The real trivalent ion has no moment in its ground state, since its orbital moment, which is left out here, cancels its spin. r²SCAN+D3 also puts its one empty majority-spin 4f level at or just above the Fermi level, which closes any real gap or makes it far too narrow.", "The density of states at the Fermi level, averaged over about 0.1 eV, is 0.33 per eV per atom. Its spin polarisation is 96%, in favour of the majority spin. It is a half-metal: the minority spin has a gap of 3.15 eV, with the Fermi level 0.07 eV above the gap's lower edge. But r²SCAN puts europium's filled 4f states too high, which often closes a gap, and makes what is said of the two spins unreliable."]}}, "run_times": {"this_calculation": ["r²SCAN+D3 single point (14 atoms, 24 k-points, spin-polarised): 92 s on 4 vCPUs (Intel Xeon).", "r²SCAN+D3 single point, 15 runs (spin-polarised): from 25 s (14 atoms, 96 k-points, light settings) to 3.0 min (28 atoms, 120 k-points) on 16 vCPUs, summing to 21 min.", "r²SCAN+D3 relaxation (14 atoms, 96 k-points, spin-polarised, 7 steps): 3.1 min on 16 vCPUs (AMD EPYC).", "r²SCAN+D3 single point with band energies, 2 runs (14 atoms, 240 k-points, spin-polarised): 1.9 min (bands at 21 k-points) and 2.2 min (bands at 176 k-points) on 16 vCPUs (AMD EPYC).", "s-dftd3, D3 dispersion energies at several volumes (14 atoms): 1 s on 4 vCPUs (AMD EPYC).", "Together these used 7.5 vCPU-hours."]}}